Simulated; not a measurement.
{"formula": "Zr3Ti2Al4", "space_group": "C2/m", "property": "plasma frequency and Fermi velocity", "method": {"name": "r²SCAN", "program": "The DFT code and BoltzTraP2 26.3.1", "known_error": "In our tests on 28 metals, its plasma frequencies missed the measured ones by 13% in the median and were mostly too high, most of all in the magnets Fe and FeSn, at 1.7 and 2.6 times the measured."}, "notes": ["BoltzTraP2 interpolated the bands from 1366 irreducible k-points. The sums over the Fermi surface are at 300 K, without spin–orbit coupling. The plasma frequency is Drude's, unscreened. All electrons are taken to have one mean free path λ, which isn't calculated. Correlations that make electrons heavier are left out.", "These are the figures of the magnetic order that is given, and can change much with that order."], "caution": "The crystal's structure or ground state is in some doubt; see the notes after the results.", "values": {"plasma_frequency_eV": 1.71, "rms_fermi_velocity_1e5_m_per_s": 2.07, "resistivity_times_mean_free_path_1e-16_ohm_m2": 37.2, "lowest_plasma_frequency_eV": 1.31, "highest_plasma_frequency_eV": 1.88, "resistivity_times_mean_free_path_along_best_axis_1e-16_ohm_m2": 29.5, "resistivity_times_mean_free_path_along_worst_axis_1e-16_ohm_m2": 57.8}, "structure": {"cell": {"a": 10.275, "b": 4.504, "c": 8.54, "beta": 121.24}, "sites": [["Zr", "2a", 0, 0, 0], ["Zr", "4i", 0.3406, 0, 0.3249], ["Ti", "4i", 0.3538, 0, 0.6837], ["Al", "4i", 0.0476, 0, 0.3818], ["Al", "4i", 0.2929, 0, 0.9553]], "relaxed_in": "r²SCAN", "starting_structure": "a calculated one from the Alexandria database"}, "ground_state": {"method": "r²SCAN", "program": "dft", "energy_above_hull_meV_per_atom": 98, "magnetic_order": "antiferromagnetic"}, "notes_on_the_results": {"notes": ["The plasma frequency is 1.88 eV along b, 1.87 normal to the bc plane and 1.31 along c, with a root mean square of 1.71. On their own k-mesh, these sums have 0.49 states per eV and atom at the Fermi level.", "The resistivity times λ is 29.5 × 10⁻¹⁶ Ω m² along b, 34.0 normal to the bc plane and 57.8 along c, with a harmonic mean of 37.2.", "The remaining notes are on the crystal's structure and ground state.", "Only some starts reach its moments, and DFT often gives such a metal moments that the real one lacks, so this one's may not be real."]}, "run_times": {"this_property": ["r²SCAN single point with band energies, 9 runs (18 atoms, 324 k-points, spin-polarised): from 32 s (bands at 320 k-points) to 2.1 min (bands at 481 k-points) on 16 vCPUs, summing to 10 min.", "BoltzTraP2, band interpolation and Boltzmann transport, 4 runs (18 atoms, 18 bands): from 5 s (69 irreducible k-points) to 10 s (1,366 irreducible k-points) on 4 vCPUs (Intel Xeon), summing to 25 s.", "Together these used 2.7 vCPU-hours."]}}